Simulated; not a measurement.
{"formula": "Li4MnNp3Se8", "space_group": "R-3m", "property": "orbital make-up of the electronic states", "method": {"name": "r²SCAN, with Löwdin's projections of the states", "program": "our DFT code", "known_error": "In our tests on 61 crystals, our DFT code and VASP agreed within 0.05 eV on a centre and 1 point on a share nine times in ten, but another choice of orbitals often changes a share by 10 to 60% of itself, and typically moves a centre by 0.1 eV, or by 0.3 for an early metal's d and 0.7 for a metal's p."}, "notes": ["Our DFT code projects the states on free atoms' orbitals, made orthogonal by Löwdin's method, and our own script averages over energy, so counts and shares are approximate.", "A shell's centre is the mean energy of the middle 80% of its filled states, over all its element's atoms, and its marks are the means around their 10% and 90% points. Its count includes its share of the bonds, so a formally empty shell has one too.", "Energies are from the Fermi level, and states are counted down to −12 eV, or −17 for Np 6d and Se 4p. A shell may have gaps between its marks, so its centre is a mean and needn't be a level. Weight in a distant band can pull a mark far out, and the centre too.", "In reality the 5f states of Np are much changed by spin–orbit coupling and by correlation, which are left out, so their figures are only a rough guide.", "Densities of states are of both spins, and are converged to about 5%, except beside narrow peaks and in dips. Those at the Fermi level are averaged over about 0.1 eV, so beside a steep edge they take in its tail.", "The rest of the states lies in shells that aren't named, such as most elements' outer s, or in no orbital, as between the atoms. Most metals' empty p shells aren't projected on, so their neighbours' counts and shares take in part of that weight.", "The d shell of Np is wide enough to take in part of the neighbours' states, so its weight in the filled states and at the Fermi level can be too high.", "These states are calculated without spin–orbit coupling, which would split Se 4p.", "The remaining notes are on the crystal's structure and ground state.", "A partly filled 5f shell has several states in r²SCAN, and a calculation can end in one that is up to 0.1 eV per atom above the lowest, with another gap and another ranking of the magnetic orders.", "The ground state's moments on neptunium are the spins alone, without the orbital moments that spin–orbit coupling brings. The real moments on neptunium, and their order, may be quite different, or they may vanish.", "Without a U, r²SCAN can turn an insulating sulfide or selenide with moments into a metal, as r²SCAN did GaV₄S₈ in our tests, though most such metals had no gap in HSE06 either.", "r²SCAN can give a metal moments that are too large, or that the real one lacks, and can choose the wrong order."], "caution": "The crystal's structure or ground state is in some doubt; see the notes after the results.", "structure": {"cell": {"a": 8.12, "c": 19.513}, "sites": [["Li", "3a", 0, 0, 0], ["Li", "9e", 0.5, 0, 0], ["Mn", "3b", 0, 0, 0.5], ["Np", "9d", 0.5, 0, 0.5], ["Se", "6c", 0, 0, 0.2528], ["Se", "18h", 0.1619, 0.8381, 0.5839]], "relaxed_in": "r²SCAN", "starting_structure": "a calculated one from the Alexandria database"}, "values": {"filled_shells": {"Mn 3d": {"electrons_per_atom": 5.3, "centre_eV": -3.23, "lower_mark_eV": -4.0, "upper_mark_eV": -1.4}, "Np 6d": {"electrons_per_atom": 2.1, "centre_eV": null, "lower_mark_eV": null, "upper_mark_eV": -1.8}, "Np 5f": {"electrons_per_atom": 4.1, "centre_eV": -0.86, "lower_mark_eV": -2.2, "upper_mark_eV": -0.4}, "Se 4p": {"electrons_per_atom": 4.7, "centre_eV": -2.72, "lower_mark_eV": -4.1, "upper_mark_eV": -1.4}}, "states_at_the_fermi_level_per_eV_per_atom": 0.17, "mean_states_per_eV_per_atom_in_ranges_from_the_fermi_level": {"−1.5 to 0 eV": 0.59, "−0.3 to 0 eV": 0.19, "0 to 0.3 eV": 0.2, "0 to 1.5 eV": 0.36}, "shares_at_the_fermi_level_percent": {"Np 5f": 72, "Se 4p": 18, "Np 6d": 8, "the rest": 2}, "states_at_the_fermi_level_per_eV_per_atom_of_its_element": {"Mn 3d": 0.009, "Np 6d": 0.069, "Np 5f": 0.64, "Se 4p": 0.059}}, "ground_state": {"method": "r²SCAN", "program": "our DFT code", "energy_above_hull_meV_per_atom": 13, "magnetic_order": "antiferromagnetic"}, "notes_on_the_results": {"notes": ["Part of Np 6d lies far down, among the s bands, which pull its lower mark down to −12.7 eV, and can pull its centre too, which comes out at −4.28 eV, so neither is given as a value.", "Within 1.5 eV of the Fermi level the density of states, per eV and atom and averaged over about 0.1 eV, is highest (1.37) at +1.20 eV. Unaveraged, it is under 0.002, as in a gap or a very light band, from about +0.32 to +1.07 eV.", "The remaining notes are on the crystal's structure and ground state.", "The Mn ions lie on a symmetry axis and, by a rough count from the net moment, may have their d level partly filled, and no run started from a Jahn–Teller distortion that alternates from ion to ion. So r²SCAN could have missed a gap that needs such a distortion, or an order of the orbitals or charges.", "The ground state's Fermi level lies about 0.3 eV below a gap of about 0.8 eV, with 2 holes between them for every 32 atoms. r²SCAN puts the filled 5f levels of neptunium too high and the empty ones too low, which can close a gap."]}, "run_times": {"this_property": ["Our DFT code, r²SCAN single point with density of states (32 atoms, 5×5×5 k-mesh, 10×10×10 k-mesh for the density of states, spin-polarised): 4.8 min on 16 vCPUs (Intel Xeon)."]}}